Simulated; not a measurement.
{"formula": "Tm4O4(BO3)Cl", "space_group": "P2_1/c", "property": "doping limits", "method": {"name": "r²SCAN supercells of the charged native defects, at one k-point, corrected for their size, and set against HSE06's band edges", "program": "VASP 6.6.1, with our DFT code for the band edges and the permittivity, and pydefect 0.10.1 for the correction", "known_error": "Where two crystals' limits differed by 0.75 eV or more, the one with the lower value had reached the higher measured carrier density in 26 of 26 p-type pairs, mostly against three oxides, and 36 of 47 n-type ones, and in wide gaps the limits can be too hopeful by 0.7 eV or more."}, "notes": ["A limit is the Fermi level at which the first of these native defects costs nothing, and says nothing of whether a dopant dissolves or is shallow. The growth may be as rich in Cl as the element is at 0 K, and isn't limited by the hot gas.", "The remaining notes are on the crystal's structure and ground state.", "Tm is calculated as trivalent, with its 4f electrons held in the core, so their moment and levels are left out. Its PAW file is pslibrary's, regenerated with an added f projector that was set by agreement with VASP.", "Tm's empty 4f level may really lie below the conduction band, and narrow the gap.", "The gap in r²SCAN is usually too narrow, unless a real 4f level lies inside it."], "caution": "Some of these results are doubtful; see the notes after them.", "structure": {"cell": {"a": 8.403, "b": 7.875, "c": 11.953, "beta": 118.92}, "sites": [["Tm", "4e", 0.0677, 0.1403, 0.4184], ["Tm", "4e", 0.0722, 0.6169, 0.4067], ["Tm", "4e", 0.295, 0.1239, 0.7768], ["Tm", "4e", 0.3178, 0.6147, 0.7778], ["B", "4e", 0.3701, 0.1317, 0.0859], ["O", "4e", 0.04, 0.1226, 0.5971], ["O", "4e", 0.0765, 0.6205, 0.5928], ["O", "4e", 0.1809, 0.1176, 0.2825], ["O", "4e", 0.1874, 0.6374, 0.2716], ["O", "4e", 0.2705, 0.1091, 0.9559], ["O", "4e", 0.3869, 0.2072, 0.6334], ["O", "4e", 0.4415, 0.5022, 0.6674], ["Cl", "4e", 0.3802, 0.6552, 0.0293]], "relaxed_in": "r²SCAN", "starting_structure": "a calculated one from the Materials Project"}, "values": {"host_band_gap_eV": 6.53, "p_type_limit_above_valence_band_eV": 1.18, "n_type_limit_below_conduction_band_eV": 1.16, "growth_for_these_limits": "the best for each doping"}, "ground_state": {"method": "r²SCAN", "program": "our DFT code", "energy_above_hull_meV_per_atom": 2, "magnetic_order_without_4f_moments": "none"}, "notes_on_the_results": {"notes": ["The limits are from vacancies of Tm, B, O and Cl; the vacancy of a whole BO₃ ion; interstitial Tm, B, O and Cl; the antisites O on Tm, O on B, Cl on O, Cl on Tm, Cl on B, Tm on O, Tm on Cl, B on O, B on Cl and O on Cl. Of the sites of Tm and O, only three each were calculated. Net charges are in brackets, with any spin. With its electrons paired, each is taken at its usual charges, or, if it has none, at growing charges of both signs, up to one that is too great for it, and beyond 4 only as far as its ions' full charges lead. Unpaired electrons are tried where one of those states has a level for them. A listed state needn't be the defect's stable one anywhere in the gap, and at a high charge may include carriers that the host traps beside it. No molecular ion was calculated as an interstitial. The supercell has 104 atoms, and its images lie 11.5 Å apart. There, at one mean-value k-point, away from Γ, VASP relaxed 217 defect structures with PBEsol, and then, with r²SCAN, each defect's best at each charge that it held. A relaxation stops, often at its first step in the second functional, once it is predicted to gain under 4 meV more in the first or 8 meV in the second, and that gain is counted. One that runs out of steps may have up to 50 meV left. The size correction (after Kumagai and Oba) uses a static permittivity of 9.2 to 12.7 by axis.", "Aligned by the mean electrostatic potential, HSE06's valence-band top lies 0.73 eV below r²SCAN's, and its conduction-band bottom 0.27 eV above r²SCAN's, whose gap is 5.53 eV with the supercell's settings. The 4f electrons of Tm are held in the core, so any band edge, level or trapping that they would bring is left out. The chemical potentials are bounded by the crystal's competing phases, calculated in our DFT code with r²SCAN at 0 K, and by O₂ at 1000 K and 1 bar, with free energies from CODATA and the NIST-JANAF tables. Any lower form of its own formula is ignored. These energies put the crystal 2 meV per atom above its competing phases of other formulas, which is within the functional's error, so it is taken as level with them, which narrows the chemical potentials' range or fixes them.", "p-type limit: 1.18 eV, counted from the valence-band top into the gap. With the Fermi level there, the O vacancy (2+) costs nothing. This is with chemical potentials, counted from the elements at 0 K, of −8.39 eV for Tm, −5.48 eV for B, −1.10 eV for O and −1.07 eV for Cl, in equilibrium with O₂ gas at 1000 K and 1 bar, solid Tm₂O₃ from the Materials Project, solid TmBO₃ (structure by analogy) and solid TmOCl from the Materials Project.", "In that growth, with the Fermi level at the valence-band top, the formation energies, in the order in which the donors would pin it, are −2.35 eV for the O vacancy (2+), −1.12 eV for the Cl vacancy (+), −1.99 eV for the BO₃ vacancy (3+), −1.43 eV for interstitial B (3+), −1.65 eV for Tm on Cl (4+), −1.91 eV for B on O (5+), −0.78 eV for interstitial Tm (3+), −0.74 eV for B on Cl (4+), 0.03 eV for Cl on O (+), 1.13 eV for B on O (4+, spin 1/2), 1.67 eV for Tm on O (5+), 1.14 eV for the BO₃ vacancy (2+, spin 1/2), 1.76 eV for B on Cl (3+, spin 1/2), 1.99 eV for Tm on Cl (3+, spin 1/2), 3.36 eV for Tm on O (4+, spin 1/2), 1.83 eV for Cl on B (2+), 2.97 eV for B on O (3+), 1.63 eV for the O vacancy (+, spin 1/2), 3.59 eV for Cl on Tm (2+, spin 1), 3.65 eV for interstitial Tm (2+, spin 1/2), 5.51 eV for Tm on O (3+), 3.80 eV for B on Cl (2+), 2.12 eV for interstitial Cl (+), 5.90 eV for B on O (2+, spin 1/2), 5.99 eV for Tm on Cl (2+), 3.99 eV for O on B (+), 4.11 eV for Cl on B (+, spin 1/2), 4.18 eV for Cl on Tm (+, spin 1/2), 9.15 eV for Tm on O (2+, spin 1/2), 5.10 eV for O on Tm (+, spin 1), 7.74 eV for B on Cl (+, spin 1/2), 9.98 eV for B on O (+), 10.42 eV for Tm on Cl (+, spin 1/2) and 13.82 eV for Tm on O (+). For a lower form of Tm on O (5+), a lower form of B on O (+), a lower form of B on O (5+) and a lower form of B on Cl (4+) there is only a rough estimate from PBEsol, by which each would pin the Fermi level later. Around the O vacancy (2+), its 4 nearest Tm (at first 2.16 to 2.25 Å away) move by 0.1 to 0.3 Å outwards.", "n-type limit: 1.16 eV, counted from the conduction-band bottom into the gap. With the Fermi level there, interstitial O (2−) costs nothing. This is with chemical potentials, counted from the elements at 0 K, of −3.00 eV for Tm, −0.10 eV for B, −4.69 eV for O and −2.86 eV for Cl, in equilibrium with solid Tm₂O₃ from the Materials Project, solid TmBO₃ (structure by analogy), solid TmOCl from the Materials Project and solid B₆O from the Materials Project. The limit depends on how stable solid TmBO₃ really is, for which only a predicted structure was used.", "In that growth, with the Fermi level at the conduction-band bottom, the formation energies, in the order in which the acceptors would pin it, are −2.31 eV for interstitial O (2−), −3.20 eV for the Tm vacancy (3−), −1.06 eV for O on Cl (−), −3.08 eV for the B vacancy (3−), −3.69 eV for O on Tm (5−), −2.93 eV for Cl on Tm (4−), −2.44 eV for O on B (5−), −1.61 eV for Cl on B (4−), −0.43 eV for O on Tm (4−, spin 1/2), −0.09 eV for B on Cl (4−), 0.07 eV for O on B (4−, spin 1/2), 0.15 eV for B on Cl (5−, spin 1/2), 0.35 eV for B on O (3−), 0.48 eV for B on O (4−, spin 1/2), 0.46 eV for B on Cl (3−, spin 1/2), 0.59 eV for Cl on Tm (3−, spin 1/2), 1.09 eV for Cl on B (3−, spin 1/2), 0.96 eV for the B vacancy (2−, spin 1/2), 1.12 eV for the Tm vacancy (2−, spin 1/2), 1.74 eV for O on B (3−), 1.21 eV for B on O (2−, spin 1/2), 2.13 eV for O on Tm (3−), 0.84 eV for the Cl vacancy (−), 1.96 eV for B on Cl (2−), 1.52 eV for interstitial O (−, spin 1/2), 6.46 eV for Tm on O (4−, spin 1/2), 6.69 eV for Tm on Cl (4−, spin 1), 3.50 eV for Cl on Tm (2−), 2.10 eV for interstitial Cl (−), 6.53 eV for Tm on Cl (3−, spin 3/2), 4.52 eV for Cl on B (2−), 6.87 eV for Tm on O (3−), 5.37 eV for O on B (2−, spin 1/2), 2.96 eV for B on O (−), 6.28 eV for O on Tm (2−, spin 1/2), 3.23 eV for B on Cl (−, spin 1/2), 6.81 eV for Tm on Cl (2−, spin 1), 7.61 eV for Tm on O (2−, spin 1/2), 7.35 eV for Tm on Cl (−, spin 1/2), 7.97 eV for Cl on Tm (−, spin 1/2), 8.26 eV for Cl on B (−, spin 1/2), 8.49 eV for Tm on O (−, spin 1), 9.60 eV for O on B (−) and 9.96 eV for O on Tm (−). Where a defect costs more at a greater charge, by these energies it never takes that charge with the Fermi level in the gap. For a lower form of O on Tm (2−, spin 1/2) there is only a rough estimate from PBEsol, by which it would pin the Fermi level later. Interstitial O (2−) has 6 Tm at 2.31 to 2.46 Å and 7 O at 2.38 to 2.67 Å.", "HSE06 often falls short in a gap this wide. DD-RSH-CAM, a hybrid whose exact exchange follows the crystal's screening in r²SCAN, puts the band edges 8.1 eV apart, by our DFT code and without spin–orbit coupling. In oxides that is often 0.5 eV or more too wide. With its edges in place of HSE06's, the same defects would give a p-type limit of 2.29 eV and an n-type limit of 1.59 eV. In our tests on four oxides and nitrides, published n-type limits lay within about 0.2 eV of DD-RSH-CAM's, and three p-type ones between the two hybrids'.", "The BO₃ vacancy (4+), O on Tm (3+), O on Tm (2+), O on B (3+), O on B (2+), Cl on Tm (4+), Cl on Tm (3+), Cl on B (4+) and Cl on B (3+) are left out, since each doesn't hold that charge here, and takes electrons from the valence band or from distant atoms. Tm on Cl (5−) is left out, since it doesn't hold that charge here, and gives electrons to the conduction band or to distant atoms. Whether a defect holds a charge was tested only in PBEsol or r²SCAN, so a state that is left out might be held with the Fermi level between r²SCAN's band edge and HSE06's."]}, "run_times": {"this_property": ["Our DFT code, r²SCAN single point (52 atoms, 18 k-points): 16 s on 16 vCPUs (AMD EPYC).", "Our DFT code, HSE06 single point with band energies (52 atoms, 12 k-points, bands at 1 k-point): 3.5 min on 32 vCPUs (AMD EPYC).", "Our DFT code, r²SCAN single point with band energies (52 atoms, 30 k-points, bands at 4 k-points): 17 s on 16 vCPUs (AMD EPYC).", "Our DFT code, r²SCAN DFPT Γ-point phonons, permittivity and Born charges with their ground state (52 atoms, 18 k-points, 32-point k-mesh for the field's response in a reduced basis): 62 min on 16 vCPUs (AMD EPYC).", "pydefect, finite-size charge corrections, 302 runs: 2 to 4 s each on 4 vCPUs, summing to 12 min.", "Our DFT code, r²SCAN DFPT permittivity and Born charges with their ground state (52 atoms, 18 k-points, 32-point k-mesh for the field's response in a reduced basis): 8.1 min on 16 vCPUs (Intel Xeon).", "Our DFT code, RPA@r²SCAN dielectric matrix at one q-point with its ground state (52 atoms, 1 k-point, 2,888 empty bands, 100 eV screening cutoff): 84 s on 16 vCPUs (AMD EPYC).", "Our DFT code, DD-RSH-CAM single point (52 atoms, 12 k-points): 6.3 min on 32 vCPUs (Intel Xeon).", "Our DFT code, DD-RSH-CAM's screened stand-in single point with band energies (52 atoms, 12 k-points, bands at 1 k-point): 5.9 min on 32 vCPUs (Intel Xeon).", "Its runs, timed or not, include those on the perfect crystal, and any on an element, but not those behind its hull of competing phases."]}}